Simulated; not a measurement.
{"formula": "BaTi2O5", "space_group": "Pnma", "property": "point defect", "of": {"defect": "Pm on Ba's site"}, "method": {"name": "r²SCAN supercell at one k-point, searched from several starting structures in PBEsol, relaxed in VASP, given its energies by single points in our DFT code, corrected for its size, and set against HSE06's band edges, with the 4f electrons of Pm held in the core, as many as Pm³⁺ has", "program": "VASP 6.6.1 for the supercells' structures, with our DFT code for their energies, our DFT code for the band edges and the permittivity, and pydefect 0.10.1 for the correction", "known_error": "This sort of defect wasn't checked systematically, but donors' levels deeper than 0.1 eV were 0.4 eV from measured ones on average, and anion vacancies' 0.6 eV; any level at which the 4f shell of Pm gains or loses an electron is missing, and so is any charge that needs one; formation energies were 0.5 eV off for Schottky and Frenkel pairs, nearly all in halides, and a like calculation of neutral oxygen vacancies was 0.8 eV off. All those tests but the oxygen vacancies' had VASP's energies for the supercells, and not our DFT code's. The cells weren't relaxed again in our DFT code, which would usually change the energies only slightly. A capture's relaxation and emission peak are more sensitive to that."}, "notes": ["Charges from +1 to −1 were calculated, in a supercell of 96 atoms whose images lie 10.3 Å apart. There, at one mean-value k-point, away from Γ, VASP relaxed eight defect structures with PBEsol, and then, with r²SCAN, the best at each charge that the defect held. A relaxation stops, often at its first step in the second functional, once it is predicted to gain under 4 meV more in the first or 8 meV in the second, and that gain is counted. One that runs out of steps may have up to 50 meV left. The size correction (after Kumagai and Oba) uses a static permittivity of 15 to 25 by axis.", "Places off the site weren't searched at a charge of +1, and so small an ion may lie lower at one. Only the nearest neighbours are listed, so longer bonds may be left out. In such a compound of Ti, HSE06's gap may be too wide as well as too narrow, and the levels' depths err with it. The edges' error also passes into the formation energies of charged states, and of those with a shallow or localised carrier.", "The remaining notes are on the crystal's structure and ground state.", "In a wide-gap oxide of Ti, V, Nb, Ta, Mo or W, the gap in r²SCAN is typically 0 to 15% below the measured edge of absorption, by our tests."], "caution": "Some of these results are doubtful; see the notes after them.", "values": {"host_band_gap_eV": 4.54, "stable_charges": [1, 0], "further_charges_may_be_stable": true, "transition_levels": [{"charges": "+1/0", "above_valence_band_eV": 4.03, "below_conduction_band_eV": 0.51, "kind": "electron localised at the defect"}], "formation_energy_with_fermi_level_at_valence_band_top_eV": {"+1": -3.18, "0": 0.85}, "formation_energy_with_fermi_level_in_mid_gap_eV": -0.91, "growth_for_these_energies": {"favours_the_defect": "most", "chemical_potentials_from_elements_at_0_K_eV": {"Pm": -3.88, "Ba": -3.04}, "in_equilibrium_with": ["solid BaTiO₃ from the Materials Project", "solid Ba₄Ti₁₂O₂₇ from the Materials Project", "solid Pm₃Ti₄O₁₂ (structure by analogy)"]}, "unpaired_electrons_outside_4f_shells": {"+1": 0, "0": 1}, "capture_of_a_carrier": {"charge_before": 0, "captures": "hole", "zero_phonon_line_eV": 4.03, "relaxation_energy_eV": 0.78, "mean_phonon_energy_meV": 80, "huang_rhys_factor": 9.8, "classical_barrier_to_nonradiative_capture_eV": 3.38, "emission_peak_if_radiative_eV": 3.25, "emission_width_at_300_K_eV": 0.62}}, "structure": {"cell": {"a": 10.304, "b": 3.919, "c": 10.913}, "sites": [["Ba", "4c", 0.05, 0.25, 0.177], ["Ti", "4c", 0.1468, 0.25, 0.5923], ["Ti", "4c", 0.2662, 0.25, 0.8974], ["O", "4c", 0.0996, 0.25, 0.9246], ["O", "4c", 0.1992, 0.25, 0.417], ["O", "4c", 0.2654, 0.25, 0.7201], ["O", "4c", 0.3258, 0.25, 0.0694], ["O", "4c", 0.4893, 0.25, 0.8508]], "relaxed_in": "r²SCAN", "starting_structure": "a calculated one from the Materials Project"}, "ground_state": {"method": "r²SCAN", "program": "our DFT code", "energy_above_hull_meV_per_atom": 1, "magnetic_order": "none"}, "notes_on_the_results": {"notes": ["Aligned by the mean electrostatic potential, HSE06's valence-band top lies 0.69 eV below r²SCAN's, and its conduction-band bottom 0.57 eV above r²SCAN's, whose gap is 3.28 eV with the supercell's settings. Unless it is said below, a deep level stays put while those edges move, so its depth changes by that edge's shift.", "The formation energies and levels are from single points in our DFT code with r²SCAN, at the same k-point, on the structures that VASP relaxed: the perfect cell's and the defect's at a charge of +1, and also as the trapped electron distorts it. The elements' energies are our DFT code's too, as the chemical potentials are. The structures, the spins, the orbitals that decide which states count and the relaxation that follows a capture are VASP's. So are r²SCAN's own gap and band edges above, and the energy by which the perfect crystal traps a carrier, which therefore compares only roughly with the energies here. Our DFT code holds the 4f electrons of Pm in the core too, with an f projector that was set by agreement with VASP.", "At the level (+1/0) the electron is localised on a single Ti (one with 6 O neighbours). Its energy is taken from the orbital that it fills, in the distorted cell with that orbital empty, since r²SCAN would spread it out, and moves with the conduction-band bottom from r²SCAN to HSE06. It isn't known whether the defect can turn negative, since no starting structure put a second electron into the first one's distortion.", "At a charge of +1, it has 9 O at 2.47 to 3.27 Å, where Ba had 9 O at 2.73 to 3.07 Å. At a charge of 0 the defect has the localised electron. 62% of its orbital is on one Ti, with 14% in all on two more Ti nearby. The first Ti's 6 bonds to O, of 1.79 to 2.33 Å, change by between −0.04 and +0.10 Å.", "These energies put the crystal 1 meV per atom above its competing phases of other formulas, which is within the functional's error, so it is taken as level with them, which narrows the chemical potentials' range or fixes them.", "At a charge of 0 the defect can capture a hole from the valence-band top, which frees 4.03 eV. The atoms then move, by 1.7 amu^½ Å in mass-weighted distance, and give 0.78 eV to phonons, so the emission peaks at 3.25 eV. Of that relaxation, 0.29 eV is the correction for the cell's size, mostly for the ions' polarisation beyond it. The motion and its forces are only those within the cell. By the forces that set off that motion, the phonons' mean energy is 80 meV, and so the Huang–Rhys factor is 9.8. That makes the band 0.59 eV wide at half its height in the cold, and 0.62 eV at 300 K. The two states' parabolas cross 3.4 eV up, which is the classical barrier to capture without light. Any error in HSE06's gap passes into these energies. Stiff modes rule the phonons' mean energy, so the Huang–Rhys factor is a lower bound. This isn't the light of a transition within Pm's own d or f shells, which wasn't calculated. The hole is taken from its band's edge, though by this method it first traps itself in this crystal, by 0.64 eV, which would lower the zero-phonon line by as much. In our tests in GaN, this method's emission peaks were 0.15 to 0.9 eV too low.", "The 4f electrons of Pm are held in the core, so any band edge, level or trapping that they would bring is left out. At a charge of −1 the extra electrons spread widely from each of the search's usual starting structures that settled in PBEsol, whose conduction band lies too low. So four distorted starting structures were relaxed again at a k-point where that band lies 0.24 eV higher. None gave a settled structure with those electrons localised in the gap. A DX centre isn't ruled out.", "By this method an electron also traps itself in the perfect crystal, by perhaps 0.26 eV, so no more than the rest of its depth binds it to the defect.", "O₂ is taken as no richer than at 1000 K and 1 bar, and all else is at 0 K. With the Fermi level less than 3.18 eV above the valence-band top its energy is below zero, so it would form until it had pushed the Fermi level back."]}, "run_times": {"this_property": ["Our DFT code, r²SCAN single point, 2 runs: 22 s (32 atoms, 24 k-points) and 56 s (96 atoms, 1 k-point) on 4 vCPUs.", "Our DFT code, r²SCAN single point, 2 runs (96 atoms, 1 k-point, charged cell): 16 to 18 s each on 16 vCPUs (Intel Xeon).", "Our DFT code, HSE06 single point with band energies (32 atoms, 12 k-points, bands at 1 k-point): 1.8 min on 16 vCPUs (AMD EPYC).", "Our DFT code, r²SCAN single point with band energies (32 atoms, 48 k-points, bands at 4 k-points): 11 s on 16 vCPUs (AMD EPYC).", "Our DFT code, r²SCAN single point with band energies (32 atoms, 48 k-points, bands at 13 k-points): 2.0 min on 4 vCPUs (Intel Xeon).", "Our DFT code, r²SCAN DFPT Γ-point phonons, permittivity and Born charges with their ground state (32 atoms, 24 k-points, further k-points of its own for the field's response): 1.7 min on 16 vCPUs (AMD EPYC).", "pydefect, finite-size charge corrections, 15 runs: 2 to 5 s each on 4 vCPUs, summing to 42 s.", "Its runs, timed or not, include those on the perfect crystal, and any on an element, but not those behind its hull of competing phases."]}}